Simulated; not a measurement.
{"formula": "Ni8Ga2Si", "space_group": "C2/m", "property": "relaxed structure and formation energy", "method": {"name": "r²SCAN", "program": "dft", "known_error": "On alloys and other crystals with few anions or none in our tests, it missed measured formation enthalpies by 0.05 eV per atom and volumes by 1.5% on average. Its competing phases and elements may have used any of our builds. Put on one zero, their energies agreed within 0.13 meV per atom in nine of ten, but about one magnetic run in fifty ended in another state."}, "notes": ["A learned potential took the relaxation's first steps, and DFT finished it. No distortion of lower symmetry was looked for, except any that an order of spins or orbitals brings, so the crystal may be unstable against one.", "The hull is built from a list of measured and predicted phases of these elements, in the same method. Most of those were relaxed by a learned potential and then loosely by DFT, which in a few left the potential's cell as it was.", "In our tests the cohesive energies of 22 transition metals missed by 0.4 eV per atom on average, and a compound carries its elements' errors in proportion.", "The states at the Fermi level are averaged over about 0.1 eV.", "A label such as Ni1 counts that element's sites, in the structure's order.", "The formation energy is relative to ferromagnetic fcc Ni, α-Ga and diamond Si.", "Our list of phases has no other structure of this formula, so none was compared."], "structure": {"cell": {"a": 12.551, "b": 3.638, "c": 5.482, "beta": 105.6}, "sites": [["Ni", "4i", 0.0897, 0, 0.449], ["Ni", "4i", 0.1737, 0, 0.916], ["Ni", "4i", 0.358, 0, 0.8103], ["Ni", "4i", 0.4615, 0, 0.2668], ["Ga", "4i", 0.2819, 0, 0.3458], ["Si", "2a", 0, 0, 0]], "relaxed_in": "r²SCAN", "before_relaxation": {"source": "a calculated one from the Alexandria database", "space_group": "C2/m", "cell": {"a": 12.72, "b": 3.689, "c": 5.53, "beta": 105.25}, "sites": [["Ni", "4i", 0.0897, 0, 0.449], ["Ni", "4i", 0.1729, 0, 0.9171], ["Ni", "4i", 0.3566, 0, 0.8087], ["Ni", "4i", 0.4623, 0, 0.2649], ["Ga", "4i", 0.2827, 0, 0.3449], ["Si", "2a", 0, 0, 0]]}}, "values": {"formation_energy_eV_per_atom": -0.283, "energy_above_hull_meV_per_atom": 70, "cohesive_energy_eV_per_atom": 4.61, "band_gap_eV": 0.0, "states_at_fermi_level_per_eV_per_atom": 0.8, "unenhanced_sommerfeld_coefficient_mJ_per_K2_per_mol_of_atoms": 1.89, "density_g_per_cm3": 8.77, "volume_Å3_per_atom": 10.96, "magnetic_order": "none", "dimensions_of_bonding": 3, "is_polar": false, "nearest_neighbours_Å": {"Ni–Si": 2.35, "Ni–Ga": 2.38, "Ni–Ni": 2.41}, "neighbours": {"Ni1": "1 Si at 2.42 Å, 8 Ni at 2.46 to 2.59 Å and 3 Ga (2 at 2.49 and 1 at 2.62 Å) [cuboctahedron]", "Ni2": "1 Si at 2.35 Å, 3 Ga (1 at 2.38 and 2 at 2.47 Å) and 8 Ni at 2.46 to 2.62 Å [cuboctahedron]", "Ni3": "7 Ni at 2.41 to 2.53 Å, 3 Ga (1 at 2.47 and 2 at 2.51 Å) and 2 Si at 2.56 Å [cuboctahedron]", "Ni4": "1 Ga at 2.41 Å, 9 Ni at 2.41 to 2.59 Å and 2 Si at 2.46 Å [cuboctahedron]", "Ga": "10 Ni at 2.38 to 2.62 Å and 2 Ga at 2.75 Å [cuboctahedron]", "Si": "12 Ni at 2.35 to 2.56 Å [cuboctahedron]"}, "shortest_distances_of_other_pairs_Å": {"Ga–Si": 3.54, "Si–Si": 3.64}, "lowest_mixture_of_other_formulas": [{"formula": "Ni6GaSi", "space_group": "P4/mmm", "share_of_atoms": 0.727, "formation_energy_eV_per_atom": -0.36, "structure_is_from": "the Materials Project"}, {"formula": "Ni2Ga", "space_group": "Pmma", "share_of_atoms": 0.273, "formation_energy_eV_per_atom": -0.333, "structure_is_by_analogy": true}], "energy_above_that_mixture_meV_per_atom": 70}, "notes_on_the_results": {"notes": ["The relaxed crystal is itself among the listed phases, one from Alexandria.", "No lower state came from starting with parallel or opposed spins. The first, coarse run had moments, which died in the relaxation."]}, "run_times": {"relaxation_and_ground_state": ["The learned potential PET-OMat, first guess at the structure, which DFT may not use (11 atoms): 11 s on 4 vCPUs (AMD EPYC).", "r²SCAN single point, 2 runs (11 atoms): 17 s (315 k-points, light settings) and 20 s (80 k-points, spin-polarised) on 4 vCPUs (AMD EPYC).", "r²SCAN single point, 11 runs (11 atoms): from 9 s to 21 s (both of those: 315 k-points, spin-polarised, light settings) on 16 vCPUs (AMD EPYC), summing to 2.9 min.", "r²SCAN relaxation, 3 runs (11 atoms): from 27 s (800 k-points, 6 steps) to 50 s (336 k-points, spin-polarised, 7 steps) on 16 vCPUs (AMD EPYC), summing to 1.9 min.", "r²SCAN single point with band energies (11 atoms, 392 k-points, bands at 524 k-points): 20 s on 16 vCPUs (AMD EPYC).", "Together these used 86 vCPU-minutes."]}}